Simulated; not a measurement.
{"formula": "Tl3TbEr2Se6", "space_group": "C2/m", "property": "effective masses", "method": {"name": "r²SCAN+rVV10 without spin–orbit coupling or phonons, as the bare bands' conductivity masses, averaged over each edge's carriers at 300 K", "program": "Our DFT code and BoltzTraP2 26.3.1", "known_error": "We have no test with 4f electrons in the core, and in our tests against HSE06 with spin–orbit coupling, r²SCAN's mean masses were 8% off for the electrons of 12 semiconductors and 13% off for the holes of nine, which were mostly too light."}, "notes": ["A carrier's mass is the harmonic mean over directions.", "The distance to the next band is the least at one k-point, among the states within 0.1 eV of the edge.", "Spin–orbit coupling on its heavy atoms can change the masses markedly.", "Real 4f levels, which are left out, can lie within the gap, and then take the place of a band edge.", "Coordinates of k are in the reciprocal axes of the conventional cell.", "The remaining notes are on the crystal's structure and ground state.", "Tb and Er are calculated as trivalent, with their 4f electrons held in the core, so those moments and levels are left out. Their PAW files are pslibrary's, regenerated with an added f projector that was set by agreement with VASP.", "The gap in r²SCAN+rVV10 is typically 20 to 30% too narrow, by our tests.", "With spin–orbit coupling a gap in r²SCAN+rVV10 is usually too narrow, so it needn't be nearer the real one than the gap without.", "The ground state's values with spin–orbit coupling are our DFT code's without it, plus the changes that VASP finds in r²SCAN, since our DFT code can't add it with our PAW files that hold 4f electrons in the core."], "caution": "The crystal's structure or ground state is in some doubt; see the notes after the results.", "values": {"electron_mass_mₑ": 0.74, "electron_masses_by_direction_mₑ": {"along a": 0.62, "along b": 0.65, "normal to the ab plane": 1.1}, "electron_density_of_states_mass_mₑ": 2.5, "effective_density_of_conduction_states_at_300_K_per_cm3": 1e+20, "conduction_bottom_at": "near k = (0.13, 1, −0.07)", "distance_to_the_next_conduction_band_eV": 0.01, "hole_mass_mₑ": 0.28, "hole_masses_by_direction_mₑ": {"normal to the ab plane": 0.16, "along b": 0.46, "along a": 0.46}, "hole_density_of_states_mass_mₑ": 0.31, "effective_density_of_valence_states_at_300_K_per_cm3": 4.3e+18, "valence_top_at": "zone-boundary point k = (0, 0, 0.5)", "distance_to_the_next_valence_band_eV": 1.0}, "structure": {"cell": {"a": 7.119, "b": 12.331, "c": 8.054, "beta": 107.13}, "sites": [["Tl", "2a", 0, 0, 0], ["Tl", "4g", 0, 0.3344, 0], ["Tb", "2d", 0, 0.5, 0.5], ["Er", "4h", 0, 0.1668, 0.5], ["Se", "4i", 0.2312, 0, 0.7041], ["Se", "8j", 0.2369, 0.3316, 0.7051]], "relaxed_in": "r²SCAN+rVV10", "starting_structure": "a calculated one from the Alexandria database"}, "ground_state": {"method": "r²SCAN+rVV10", "program": "our DFT code", "energy_above_hull_meV_per_atom": 0, "magnetic_order_without_4f_moments": "none"}, "notes_on_the_results": {"notes": ["The conduction band comes within 0.02 eV of its bottom at a point near k = (0.56, 0.31, −0.51) too.", "The remaining notes are on the crystal's structure and ground state.", "The ground state's band edges weren't searched for again with spin–orbit coupling, so its gap with that may be too wide."]}, "run_times": {"this_property": ["Our DFT code, r²SCAN+rVV10 single point with band energies, 6 runs (12 atoms, 30 k-points): from 11 s (bands at 55 k-points) to 33 s (bands at 269 k-points) on 16 vCPUs (Intel Xeon), summing to 2.4 min.", "Our DFT code, r²SCAN+rVV10 single point with band energies (12 atoms, 30 k-points, bands at 1 k-point): 14 s on 4 vCPUs (Intel Xeon).", "BoltzTraP2, band interpolation and Boltzmann transport (12 atoms, 5 bands, 677 irreducible k-points): 31 s on 4 vCPUs (AMD EPYC).", "Together these used 41 vCPU-minutes."]}}